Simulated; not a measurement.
{"film": "amorphous In–Ga oxide (In:Ga = 1:2)", "defect": "one added O", "series": "Added O atoms in amorphous In–Ga oxide (In:Ga = 1:2), from site to site", "method": "Plane-wave PAW DFT in our DFT code, at the one k-point (¼, ¼, ¼) and at the film's own fixed lattice. r²SCAN found the structures, with the middle of a smooth cutoff at 330 eV in the searches and then at 540 eV. HSE06, DD-PBE0 and HISS are single points at those structures, at 510 eV. DD-PBE0 has 1/ε∞ = 0.284 of exact exchange, by the film's calculated ε∞, and HISS is a double range-separated hybrid. An even number of electrons was relaxed without spin, and then tested for a lower magnetic state in r²SCAN, but in the hybrids only at a peroxide's saddles with a narrow gap. \"HSE06, relaxed\" is no single point, but has each structure converged again in HSE06. At each charge DFT relaxed starting structures about the site. Where a first round of those gave a form of the wanted sort, with an even number of electrons, a learned potential proposed more. The lowest form of that sort was taken, which needn't be the lowest in the cell. Where hops were searched, it then settled, step by step, into any lower minimum that it reaches with its charge kept, either over less than 0.2 eV or, if that minimum is no hop away, by a way no higher than its lowest hop. The film wasn't annealed about it. At −2 the added O is an oxide ion like the rest, and is taken to be the one that is left over when all O are matched to the perfect film's sites by the least movement. At 0 two O are bonded, as a peroxide. The first starts lay within about 3.5 Å of the chosen O, and were followed wherever they relaxed to. The charge −1, which has one hole within 4.2 Å of the added O, was searched from their forms. A single hole counts as trapped if two atoms have at least 0.45 of its spin in r²SCAN, by Hirshfeld's moments. r²SCAN tends to spread a hole, and to distort the film too little about it. It may find none where a hybrid would, and the hybrids' single points may bind one too weakly. That, or a missed form, would make the correlation energy U too low. So a hole was also relaxed in HSE06 directly, with the metals pushed back from one O near the defect, and the spin set there. It began from r²SCAN's lowest minimum, or from the form with no hole, and r²SCAN's starts may include its result. In \"HSE06, relaxed\", levels and comparisons between sites take the lower of the two forms, unless that hole went over 4.2 Å away. Where it's over 0.1 eV the lower, those comparisons leave out the other methods' values that involve this charge, as a film's means always do. They leave out those values in every method where HSE06's hole didn't stay at the defect, and r²SCAN's lies over 0.2 eV above one that spread or went elsewhere. A formation energy has the Fermi level at the same method's conduction edge, counts O from ½O₂ at rest, and has Kumagai and Oba's correction for a charge's images. A level (q/q′) is the Fermi level at which those charges' lowest forms tie. Unless they say otherwise, levels are counted from the same method's conduction edge in the perfect cell, with its atoms at rest, so a positive one is in the band. The valence edge is that cell's highest filled level, and a level under it means that the holes would rather be in the band. Two charges' forms may lie at different places, and what is calculated from both then includes the energy of that move. The edges are from a 2×2×2 mesh through Γ. Electrons that spread over more than a quarter of the atoms are the band's, and give no value. Atoms' charges and spins, lengths and harmonic wavenumbers are r²SCAN's, the last with all but the defect's own atoms held. A free energy adds the ideal gases, those atoms' modes and an O₂'s spin states, less the chosen O's three modes for each O of the film that those atoms include or replace, and no other change in the film's vibrations or edges. To see whether the glass itself had relaxed, each of r²SCAN's forms was undone and relaxed, which can miss a gain. A form one hop away wasn't, and may include one. It's the end of a hop that was recorded, and others may end lower. In, Ga and Zn count as bonded to O, F or N within 2.65, 2.35 and 2.5 Å, and to Cl within 0.35 more. Two anions are bonded within 2.1 Å, or 2.3 with Cl. A metal's count of O leaves out an added O₂. Its bond to O is broken or made if it passes that length by 0.15 Å on both sides. Coordinates are in Å from the middle of the defect's anions, or from the O that has most of a lone hole, as are a form's distances to the chosen site and to other forms. The film's change leaves out any atom that is added or taken out, with its bonds.", "film's_making": "The film is modelled by 8 cubic, periodic and stoichiometric cells of 180 atoms, with no surface and no hydrogen of their own. A learned potential cooled each from a melt, at 10 K/ps from 1,900 to 700 K, at no pressure. r²SCAN relaxed the cells to zero pressure, though a cube keeps a shear stress of about 1 GPa, and aged them: it put a vacancy (neutral, and +2) or a proton at each O, or a hydride beside each metal atom, relaxed, undid that and relaxed again, and kept any form that was over 0.04 eV lower with no O–O or metal–metal bond. A wider search can still find lower ones. A sputtered or ALD film isn't made so, and its structure may differ.", "known_errors": "At 30 sites of ten such defects in three compositions, r²SCAN's search was repeated with up to twice the starts and other random shakes. Of their 55 forms, 51 kept their energy within 0.05 eV. The other four differed by 0.3 to 0.5 eV (20 to 35% of r²SCAN's mean gap), two each way, so a search can miss a lower form. In cells four times as large, relaxed again in r²SCAN at the lower cutoff and with no new search, 55 formation energies moved by 0.13 eV, and 39 levels by 0.12 (root mean squares; both about 9% of that gap). Those of charged added O, of two holes and of two trapped electrons moved by up to 0.5. At the same structures, 16 r²SCAN levels differed in VASP by 0.04 eV, and 47 formation energies by 0.08 (root mean squares; 3 and 6% of that gap). From each method's conduction edge, 27 two-electron levels of added O, and of N, F or Cl in an O's place, lay on average 0.60 eV higher in r²SCAN than in the RPA with G₀W₀'s edge, and 0.42 higher in HSE06 (20 and 14% of G₀W₀'s gap). DD-PBE0's and HISS's differed from the RPA's by 2 and 4% of it (root mean squares).", "lab_check": "No energy or level of this defect in an amorphous film was compared with a measurement, so those and their trends with composition are unchecked. We found no sound measured energy of a peroxide of In, Ga or Zn. In crystals, the enthalpies of making Li₂O₂, SrO₂ and BaO₂ from their metals' oxides and O₂ were compared with measured ones, at 298 K and with r²SCAN's harmonic modes. HSE06's were too high by 0.29 eV for each added O (a root mean square; 49% of their size), which misses our bar of 0.2 eV, DD-PBE0's by 49%, HISS's by 41% and r²SCAN's by 27%. HSE06's changes between metals were off by 17% of the measured changes, within our bar of 50%. HSE06's gap of amorphous InGaZnO₄ is 21% under measured ones, and DD-PBE0's and HISS's are 8 to 9% over.", "cell": {"atoms": "In24 Ga48 O108", "side_Å": 13.18, "film's_density_g/cm³": 5.82}, "site": "cell 8, site 115, an O that was chosen at random, apart from its cell's others", "cell's_gap_eV": {"r²SCAN": 1.74, "HSE06": 2.8, "DD-PBE0": 3.84, "HISS": 3.78, "HSE06, relaxed": 2.84}, "calculated_static_permittivity_in_the_correction": 12.8, "charges": [{"charge": "0", "starting_structures": "42", "it_is": "a peroxide ion", "bonds": ["O–O at 1.498 Å"], "its_anions": [{"atom": "O", "its_metals_(and_how_many_O_each_has)": "Ga at 1.83 Å (4 O), In at 2.26 Å (6 O)", "Bader_charge_e": -0.72}, {"atom": "O", "its_metals_(and_how_many_O_each_has)": "In at 2.14 Å (6 O), In at 2.45 Å (6 O)", "Bader_charge_e": -0.67}], "from_the_chosen_site_Å": 2.75, "film's_change": {"furthest_move": "O by 0.60 Å", "move_over_0.5_Å": "1 O", "bonds_broken": "1 In–O and 1 Ga–O"}, "atoms_within_3.5_Å_xyz": "O 0.50 -0.16 -0.54; O -0.50 0.16 0.54; Ga -0.76 -1.05 -1.51; In 0.17 -0.91 2.27; In 2.53 -0.86 0.16; O 1.96 0.07 1.94; O -2.04 0.17 -1.87; O 0.72 2.83 -0.08; O 1.33 -2.43 0.97; In -2.71 -0.36 1.46; O -1.60 -2.62 -1.04; O -1.58 -2.02 2.03; O -1.44 0.62 3.12", "its_own_atoms'_wavenumbers_cm⁻¹": [849, 626, 428, 283, 269, 170], "highest_filled_Kohn–Sham_level,_where_it's_over_the_valence_edge_and_lies_at_the_defect,_from_the_conduction_edge_eV": {"r²SCAN": -1.38, "HSE06": -2.53, "DD-PBE0": -3.59, "HISS": -3.56, "HSE06, relaxed": -2.41}, "formation_energy_eV": {"r²SCAN": 0.88, "HSE06": 1.0, "DD-PBE0": 0.97, "HISS": 0.86, "HSE06, relaxed": 0.98}, "to_add_for_a_free_energy_eV": {"against": "0.2 bar of O₂"}}, {"charge": "−1", "starting_structures": "9, of which 1 trapped their charge on other atoms", "its_anions": [{"atom": "O", "its_metals_(and_how_many_O_each_has)": "Ga at 1.91 Å (5 O), Ga at 1.95 Å (5 O), In at 2.08 Å (5 O)", "Bader_charge_e": -1.28}], "atoms_with_at_least_0.1_of_the_hole's_spin": [{"atom": "O", "its_metals_(and_how_many_O_each_has)": "Ga at 1.95 Å (5 O), In at 2.17 Å (6 O), In at 2.19 Å (6 O)", "Bader_charge_e": -0.89, "spin": 0.66, "is_the_defect's_own_atom": false}, {"atom": "O", "its_metals_(and_how_many_O_each_has)": "In at 2.04 Å (4 O), In at 2.11 Å (6 O), In at 2.12 Å (6 O)", "Bader_charge_e": -1.19, "spin": 0.21, "from_the_first_Å": 2.42, "is_the_defect's_own_atom": false}], "from_the_chosen_site_Å": 3.65, "film's_change": {"furthest_move": "O by 1.39 Å", "move_over_0.5_Å": "1 O", "bonds_broken": "2 In–O", "bonds_made": "1 In–O"}, "atoms_within_3.5_Å_xyz": "O 0.00 0.00 0.00; Ga -1.64 0.87 -0.45; Ga -0.17 -1.69 0.96; In 1.53 0.90 1.09; O 0.36 -0.49 2.46; O -1.38 0.36 -2.32; O -2.72 -0.66 -0.24; O -1.88 1.60 1.34; O 2.51 1.00 -0.96; O -0.90 -2.66 -0.56; O 2.02 -2.07 -1.38; In -1.91 -1.65 -2.10; Ga 2.54 -0.45 -2.06; O 1.16 -2.97 1.11; O 0.78 2.27 2.53", "formation_energy_eV": {"r²SCAN": -0.13, "HSE06": 0.14, "DD-PBE0": -0.3, "HISS": -0.24, "HSE06, relaxed": 0.08}, "of_which_the_images'_correction_in_r²SCAN_eV": 0.11, "the_hole_as_it_relaxed_in_HSE06_directly,_with_that_method's_lengths_and_spins": {"its_anions": [{"atom": "O", "its_metals_(and_how_many_O_each_has)": "Ga at 1.91 Å (5 O), Ga at 1.95 Å (5 O), In at 2.07 Å (5 O)"}], "atoms_with_at_least_0.1_of_the_hole's_spin": [{"atom": "O", "its_metals_(and_how_many_O_each_has)": "Ga at 1.98 Å (5 O), In at 2.20 Å (6 O), In at 2.22 Å (6 O)", "spin": 0.79, "is_the_defect's_own_atom": false}, {"atom": "O", "its_metals_(and_how_many_O_each_has)": "In at 2.02 Å (4 O), In at 2.09 Å (6 O), In at 2.10 Å (6 O)", "spin": 0.13, "from_the_first_Å": 2.42, "is_the_defect's_own_atom": false}], "from_the_chosen_site_Å": 3.63, "from_the_other_charges'_forms_Å": {"0": 2.4, "−2": 0.1}, "film's_change": {"furthest_move": "O by 1.36 Å", "move_over_0.5_Å": "1 O", "bonds_broken": "1 In–O", "bonds_made": "1 In–O"}, "formation_energy_eV": {"HSE06, relaxed": 0.09}}}, {"charge": "−2", "starting_structures": "39", "it_is": "an oxide ion", "its_anions": [{"atom": "O", "its_metals_(and_how_many_O_each_has)": "Ga at 1.94 Å (5 O), Ga at 1.95 Å (5 O), In at 2.08 Å (5 O)", "Bader_charge_e": -1.28}], "from_the_chosen_site_Å": 3.69, "film's_change": {"furthest_move": "O by 1.33 Å", "move_over_0.5_Å": "2 O", "bonds_broken": "1 In–O", "bonds_made": "1 In–O"}, "atoms_within_3.5_Å_xyz": "O 0.00 0.00 0.00; Ga -0.17 -1.66 0.98; Ga -1.69 0.93 -0.30; In 1.48 0.97 1.09; O 0.36 -0.48 2.47; O -1.43 0.42 -2.24; O -2.72 -0.66 -0.15; O -1.81 1.71 1.38; O -0.91 -2.66 -0.52; O 2.50 1.02 -0.94; O 2.03 -2.05 -1.35; In -1.91 -1.59 -2.03; Ga 2.53 -0.42 -2.03; O 1.15 -2.96 1.13", "its_own_atoms'_wavenumbers_cm⁻¹": [568, 467, 362], "highest_filled_Kohn–Sham_level,_where_it's_over_the_valence_edge_and_lies_at_the_defect,_from_the_conduction_edge_eV": {"r²SCAN": -1.1, "HSE06": -2.14, "HISS": -3.08}, "formation_energy_eV": {"r²SCAN": -1.27, "HSE06": -1.38, "DD-PBE0": -2.26, "HISS": -2.2, "HSE06, relaxed": -1.43}, "of_which_the_images'_correction_in_r²SCAN_eV": 0.43, "to_add_for_a_free_energy_eV": {"against": "0.2 bar of O₂", "100 °C": 0.4}}], "between_the_charges'_forms_in_r²SCAN_Å": {"0 and −1": 2.4, "0 and −2": 2.5, "−1 and −2": 0.0}, "levels_from_the_conduction_edge_eV": {"(0/−2)": {"r²SCAN": -1.08, "HSE06": -1.19, "DD-PBE0": -1.62, "HISS": -1.53, "HSE06, relaxed": -1.21}, "(0/−1)": {"r²SCAN": -1.01, "HSE06": -0.86, "DD-PBE0": -1.28, "HISS": -1.1, "HSE06, relaxed": -0.89}, "(−1/−2)": {"r²SCAN": -1.14, "HSE06": -1.52, "DD-PBE0": -1.96, "HISS": -1.95, "HSE06, relaxed": -1.52}}, "those_levels_over_the_valence_edge_eV": {"(0/−2)": {"r²SCAN": 0.67, "HSE06": 1.62, "DD-PBE0": 2.23, "HISS": 2.26, "HSE06, relaxed": 1.64}, "(0/−1)": {"r²SCAN": 0.73, "HSE06": 1.95, "DD-PBE0": 2.57, "HISS": 2.68, "HSE06, relaxed": 1.95}, "(−1/−2)": {"r²SCAN": 0.6, "HSE06": 1.29, "DD-PBE0": 1.88, "HISS": 1.83, "HSE06, relaxed": 1.33}}, "correlation_energy_U,_the_second_electron's_level_less_the_first's_eV": {"r²SCAN": -0.13, "HSE06": -0.66, "DD-PBE0": -0.68, "HISS": -0.85, "HSE06, relaxed": -0.62}, "stablest_of_these_charges_at_the_conduction_edge,_before_any_hop": {"r²SCAN": "−2", "HSE06": "−2", "DD-PBE0": "−2", "HISS": "−2", "HSE06, relaxed": "−2"}, "those_methods_agree_on_it": true, "notes": ["At charge −1, the film doesn't go back once the defect is undone, but in r²SCAN stays 0.33 eV over where it began.", "At charge −2, the film doesn't go back once the defect is undone, but in r²SCAN stays 0.33 eV over where it began."], "note_on_the_runs": "A run of rough relaxations has up to four, with the time of all and the steps of the longest.", "run_times": ["rough r²SCAN relaxations of a search, in our DFT code, 34 runs (180 to 181 atoms): 199 to 2,697 s each on 4 vCPUs (AMD EPYC, Intel Xeon).", "relaxations with a learned potential, and not DFT, 2 runs (181 atoms): 7 to 8 s each on one shared H100.", "r²SCAN relaxation and single point, in our DFT code, 6 runs (180 to 181 atoms): 227 to 357 s each on 8 vCPUs (AMD EPYC).", "single points in HSE06, DD-PBE0, HISS, with the search for lower states, in our DFT code, 3 runs (181 atoms): 41 to 108 s each on one H100.", "HSE06 relaxation and single point, in our DFT code, 4 runs (181 atoms): 24 to 58 s each on one H100.", "r²SCAN force constants by finite differences, in our DFT code, 3 runs (180 to 181 atoms): 197 to 444 s each on 8 vCPUs (AMD EPYC).", "the molecule O₂ in each method, in our DFT code (2 atoms): 44 s on one H200.", "rough r²SCAN relaxations of a search, in our DFT code (180 atoms): 70 s on 8 vCPUs (AMD EPYC).", "single points in HSE06, DD-PBE0, HISS, with the search for lower states, in our DFT code (180 atoms): 38 s on one H200.", "HSE06 relaxation and single point, in our DFT code (180 atoms): 19 s on one H200.", "single points in r²SCAN, HSE06, DD-PBE0, HISS, with the search for lower states, in our DFT code (180 atoms): 131 s on one H200.", "single points in HSE06, with the search for lower states, in our DFT code (180 atoms): 2,797 s on 32 vCPUs (Intel Xeon)."]}